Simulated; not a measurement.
{"formula": "CaLa2Mn3O9", "space_group": "P-3c1", "property": "plasma frequency and Fermi velocity", "method": {"name": "r²SCAN+U (U = 1.7 eV on Mn)", "program": "The DFT code and BoltzTraP2 26.3.1", "known_error": "In our tests on 28 metals, its plasma frequencies missed the measured ones by 13% in the median and were mostly too high, most of all in the magnets Fe and FeSn, at 1.7 and 2.6 times the measured."}, "notes": ["BoltzTraP2 interpolated the bands from 3297 irreducible k-points. The sums over the Fermi surface are at 300 K, without spin–orbit coupling. The plasma frequency is Drude's, unscreened. All electrons are taken to have one mean free path λ, which isn't calculated. Correlations that make electrons heavier are left out.", "These figures depend on the U, and this method can leave a real Mott insulator metallic.", "These are the figures of the magnetic order that is given, and can change much with that order.", "The remaining notes are on the crystal's structure and ground state.", "r²SCAN+U can choose the wrong magnetic order, or give one to a crystal that really has none."], "caution": "The crystal's structure or ground state is in some doubt; see the notes after the results.", "values": {"plasma_frequency_eV": 2.92, "rms_fermi_velocity_1e5_m_per_s": 6.39, "resistivity_times_mean_free_path_1e-16_ohm_m2": 38.0, "lowest_plasma_frequency_eV": 2.89, "highest_plasma_frequency_eV": 2.97, "resistivity_times_mean_free_path_along_best_axis_1e-16_ohm_m2": 36.4, "resistivity_times_mean_free_path_along_worst_axis_1e-16_ohm_m2": 38.8, "spin_polarisation_of_current_percent": 100}, "structure": {"cell": {"a": 5.487, "c": 13.246}, "sites": [["Ca", "2a", 0, 0, 0.25], ["La", "4d", "1/3", "2/3", 0.0863], ["Mn", "2b", 0, 0, 0], ["Mn", "4d", "1/3", "2/3", 0.3322], ["O", "6f", 0.4343, 0, 0.25], ["O", "12g", 0.1143, 0.3377, 0.9177]], "relaxed_in": "r²SCAN+U (U = 1.7 eV on Mn)", "starting_structure": "a calculated one from the Alexandria database"}, "ground_state": {"method": "r²SCAN+U", "program": "dft", "energy_above_hull_meV_per_atom": 0, "magnetic_order": "ferromagnetic", "kind_of_order_is_decided_in_this_method": false}, "notes_on_the_results": {"notes": ["The plasma frequency is 2.89 eV in the ab plane and 2.97 along c, with a root mean square of 2.92.", "The resistivity times λ is 38.8 × 10⁻¹⁶ Ω m² in the ab plane and 36.4 along c, with a harmonic mean of 38.0.", "The mean plasma frequency is 2.92 eV for the majority spin and 0.00 eV for the minority spin, which add in squares. In these sums the two spins have 0.09 and 0.00 states per eV and atom. With one relaxation time, the current's spin polarisation is 100%, in favour of the majority spin.", "The remaining notes are on the crystal's structure and ground state.", "The Mn ions lie on a symmetry axis and, by a rough count from the net moment, may have their d level partly filled, and no run started from a Jahn–Teller distortion that alternates from ion to ion. So r²SCAN+U could have missed a gap that needs such a distortion, or an order of the orbitals or charges.", "The ground state's Fermi level lies about 1.3 eV above a gap of about 0.3 eV, with 4 electrons between them for every 30 atoms.", "The crystal comes out as a metal with its U, which suits insulators: a U favours moments, and an order of charges or orbitals that would open a gap can be missed."]}, "run_times": {"this_property": ["r²SCAN+U single point with band energies, 24 runs (30 atoms, 243 k-points, spin-polarised): from 30 s (bands at 31 k-points) to 4.5 min (bands at 330 k-points) on 16 vCPUs, summing to 53 min.", "BoltzTraP2, band interpolation and Boltzmann transport, 5 runs (30 atoms, 6 bands): from 3 s (31 irreducible k-points) to 17 s (1,366 irreducible k-points) on 4 vCPUs (AMD EPYC), summing to 35 s.", "BoltzTraP2, band interpolation and Boltzmann transport (30 atoms, 6 bands, 3,297 irreducible k-points): 49 s on 32 vCPUs (AMD EPYC).", "Together these used 15 vCPU-hours."]}}